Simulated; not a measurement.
{"formula": "YCo(CN)6", "space_group": "P6_3/mmc", "property": "dielectric response", "method": {"name": "r²SCAN perturbation theory, at 0 K", "program": "dft", "known_error": "In our tests against measurements, in r²SCAN, electronic permittivities under 5, in transition metals' compounds, were typically 10% off (4 crystals), and static ones under 20 were 4% off (85, mostly measured at room temperature)."}, "notes": ["The indices and the reflectance, at normal incidence, hold well below the gap and above the vibrations, and the polarisability is by Clausius and Mossotti's relation. A single permittivity is a mean over directions, and the single index and the reflectance follow from the mean electronic permittivity. The principal indices are listed lowest first, and the birefringence is their spread.", "Tensors have x along a and y in the plane of a and b, and a Born tensor is that of the atom at its site's listed position, with a row for each direction of the field.", "The listed frequencies are harmonic, at Γ and transverse, with each degenerate set given once. Stability away from Γ wasn't calculated.", "The remaining notes are on the crystal's structure and ground state.", "The gap in r²SCAN is typically 20 to 30% too narrow, by our tests.", "r²SCAN puts the magnetic metals Cr, Fe and Co too low in energy beside many of their compounds, so this crystal's energy above the hull may be too high."], "caution": "Some of these results are doubtful; see the notes after them.", "structure": {"cell": {"a": 7.413, "c": 13.001}, "sites": [["Y", "2c", "1/3", "2/3", 0.25], ["Co", "2a", 0, 0, 0], ["C", "12k", 0.1183, 0.2366, 0.0833], ["N", "12k", 0.191, 0.382, 0.136]], "relaxed_in": "r²SCAN", "starting_structure": "a calculated one from the Materials Cloud three-dimensional crystals database, as copied in the data set Massive Atomic Diversity"}, "values": {"static_permittivity": 3.3, "electronic_permittivity": 2.36, "ionic_permittivity": 0.94, "refractive_index": 1.54, "principal_refractive_indices": [1.522, 1.522, 1.565], "birefringence": 0.043, "reflectance_below_the_gap": 0.045, "electronic_polarisability_Å3_per_formula_unit": 23.0, "static_permittivity_tensor": [[3.14, 0, 0], [0, 3.14, 0], [0, 0, 3.63]], "electronic_permittivity_tensor": [[2.32, 0, 0], [0, 2.32, 0], [0, 0, 2.45]], "born_charges_e": [{"site": "Y", "mean": 4.42, "tensor": [[4.11, 0, 0], [0, 4.11, 0], [0, 0, 5.04]]}, {"site": "Co", "mean": -1.2}, {"site": "C", "mean": 0.69, "tensor": [[0.33, 0, 0], [0, 1.02, 0.49], [0, 0.51, 0.71]]}, {"site": "N", "mean": -1.23, "tensor": [[-0.42, 0, 0], [0, -1.91, -1.01], [0, -1.05, -1.35]]}], "infrared_active_frequencies_cm-1": [182, 194, 198, 229, 230, 470, 483, 486, 603, 604, 2212, 2213], "permittivity_that_each_adds": [0.0, 0.12, 0.22, 0.19, 0.18, 0.0, 0.08, 0.11, 0.0, 0.0, 0.01, 0.03], "other_optical_frequencies_cm-1": [34, 51, 54, 86, 96, 104, 108, 136, 139, 156, 171, 175, 194, 200, 228, 234, 244, 351, 352, 353, 362, 466, 467, 467, 477, 502, 507, 510, 511, 512, 514, 519, 528, 529, 602, 606, 2210, 2218, 2221, 2233, 2264, 2265], "highest_polar_longitudinal_frequency_cm-1": 2232}, "ground_state": {"method": "r²SCAN", "program": "dft", "energy_above_hull_meV_per_atom": 235, "magnetic_order": "none"}, "notes_on_the_results": {"notes": ["Of the 0.94 that the ions add to the mean permittivity, 0.22 comes from the vibration at 198 cm⁻¹ (kinetic energy 64% N and 26% Y), 0.19 from that at 229 cm⁻¹ (39% Y, 32% Co, 16% N and 12% C) and 0.18 from that at 230 cm⁻¹ (50% Y, 32% Co and 12% C). The lowest vibration that adds 0.1 or more is at 194 cm⁻¹ (73% N and 16% Y), and adds 0.12. The polar vibrations' mean frequency, weighted by what each adds and taken over inverse squares, is 238 cm⁻¹.", "The lowest optical vibration's kinetic energy is 73% N and 27% C, and the highest one's 56% C and 44% N.", "The lowest vibration at Γ, at 34 cm⁻¹, is too near zero to tell whether the crystal would distort.", "The structure's symmetry forbids piezoelectricity."]}, "run_times": {"this_property": ["r²SCAN DFPT Γ-point phonons, permittivity and Born charges with their ground state (28 atoms, 18 k-points, further k-points of its own for the field's response): 62 s on 16 vCPUs (AMD EPYC)."]}}